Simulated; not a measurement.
{"formula": "CaMg(AsO4)F", "space_group": "C2/c", "property": "band gap under pressure", "method": {"name": "r²SCAN, from cells of slightly less and more volume with the shape and atoms relaxed, at 0 K", "program": "dft", "known_error": "In our tests of r²SCAN on nine mostly stiff crystals without moments, the gap's dE/d ln V was on average 1.0 eV from the measured one and its dE/dP 7 meV per GPa, though a soft crystal's error per GPa can be many times that."}, "notes": ["The remaining notes are on the crystal's structure and ground state.", "The gap in r²SCAN is typically 20 to 30% too narrow, by our tests."], "caution": "Some of these results are doubtful; see the notes after them.", "structure": {"cell": {"a": 6.698, "b": 8.944, "c": 7.066, "beta": 113.42}, "sites": [["Ca", "4e", 0, 0.3322, 0.25], ["Mg", "4a", 0, 0, 0], ["As", "4e", 0, 0.6787, 0.25], ["O", "8f", 0.1133, 0.2151, 0.6203], ["O", "8f", 0.179, 0.4379, 0.9231], ["F", "4e", 0, 0.0818, 0.25]], "relaxed_in": "r²SCAN", "starting_structure": "a measured one from the Crystallography Open Database"}, "values": {"gap_slope_with_pressure_meV_per_GPa": 52.9, "gap_slope_with_log_volume_eV": -4.82, "least_direct_gap_slope_with_log_volume_eV": -4.82, "hydrostatic_bulk_modulus_GPa": 91.2}, "ground_state": {"method": "r²SCAN", "program": "dft", "energy_above_hull_meV_per_atom": 0, "band_gap_eV": 5.11, "magnetic_order": "none"}, "notes_on_the_results": {"notes": ["With 2% less and more volume (steps of 0.02 in ln V), and the shape and atoms relaxed, the pressure changes by +1.91 and −1.74 GPa, which is a bulk modulus of 91.2 GPa. Each 1% of volume changes a by 0.37%, b by 0.20% and c by 0.46%, and the angles too.", "The r²SCAN gap changes by +97 meV when squeezed and by −96 meV when stretched, so dE/d ln V is −4.82 eV and dE/dP is 52.9 meV per GPa.", "The gap stays direct, so the least direct gap has nearly the same slope.", "In this method a strain lowers the structure's energy, so it is mechanically unstable, and these results are for it with its symmetry kept."]}, "run_times": {"this_property": ["r²SCAN relaxation in a fixed cell, 7 runs (16 atoms, 245 k-points): from 16 s (2 steps) to 1.8 min (6 steps) on 16 vCPUs (AMD EPYC), summing to 4.2 min.", "r²SCAN single point with band energies (16 atoms, 48 k-points, bands at 51 k-points): 13 s on 4 vCPUs (AMD EPYC).", "r²SCAN single point with band energies, 2 runs (16 atoms, 48 k-points): 6 s (bands at 60 k-points) and 9 s (bands at 58 k-points) on 16 vCPUs (AMD EPYC).", "Together these used 71 vCPU-minutes."]}}